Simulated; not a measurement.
{"formula": "La2Pd2SiP", "space_group": "P-6m2", "property": "relaxed structure and formation energy", "method": {"name": "r²SCAN", "program": "dft", "known_error": "On alloys and other crystals with few anions or none in our tests, it missed measured formation enthalpies by 0.05 eV per atom and volumes by 1.5% on average. Its competing phases and elements may have used any of our builds. Put on one zero, their energies agreed within 0.13 meV per atom in nine of ten, but about one magnetic run in fifty ended in another state."}, "notes": ["A learned potential took the relaxation's first steps, and DFT finished it. No distortion of lower symmetry was looked for, except any that an order of spins or orbitals brings, so the crystal may be unstable against one.", "The hull is built from a list of measured and predicted phases of these elements, in the same method. Most of those were relaxed by a learned potential and then loosely by DFT, which in a few left the potential's cell as it was.", "In our tests the cohesive energies of 22 transition metals missed by 0.4 eV per atom on average, and a compound carries its elements' errors in proportion.", "The states at the Fermi level are averaged over about 0.1 eV.", "A label such as Pd1 counts that element's sites, in the structure's order.", "Our list of phases has no other structure of this formula, so none was compared."], "values": {"formation_energy_eV_per_atom": -1.209, "energy_above_hull_meV_per_atom": 35, "cohesive_energy_eV_per_atom": 5.23, "band_gap_eV": 0.0, "states_at_fermi_level_per_eV_per_atom": 0.38, "unenhanced_sommerfeld_coefficient_mJ_per_K2_per_mol_of_atoms": 0.9, "density_g_per_cm3": 6.96, "volume_Å3_per_atom": 21.86, "magnetic_order": "none", "dimensions_of_bonding": 3, "is_polar": false, "nearest_neighbours_Å": {"Pd–P": 2.46, "Pd–Si": 2.46, "La–Pd": 3.2}, "neighbours": {"La": "6 Pd (3 at 3.20 and 3 at 3.25 Å), 3 P at 3.20 Å and 3 Si at 3.25 Å", "Pd1": "3 P at 2.46 Å and 6 La at 3.20 Å [PdP₃ trigonal plane]", "Pd2": "3 Si at 2.46 Å and 6 La at 3.25 Å", "Si": "3 Pd at 2.46 Å and 6 La at 3.25 Å", "P": "3 Pd at 2.46 Å and 6 La at 3.20 Å"}, "lowest_mixture_of_other_formulas": [{"formula": "LaPd2Si", "space_group": "Cmcm", "share_of_atoms": 0.667, "formation_energy_eV_per_atom": -0.954, "structure_is_from": "OQMD"}, {"formula": "LaP", "space_group": "Fm-3m", "share_of_atoms": 0.333, "formation_energy_eV_per_atom": -1.823, "structure_is_from": "the Materials Project"}], "energy_above_that_mixture_meV_per_atom": 35}, "structure": {"cell": {"a": 4.261, "c": 8.343}, "sites": [["La", "2g", 0, 0, 0.2449], ["Pd", "1c", "1/3", "2/3", 0], ["Pd", "1f", "2/3", "1/3", 0.5], ["Si", "1d", "1/3", "2/3", 0.5], ["P", "1e", "2/3", "1/3", 0]], "relaxed_in": "r²SCAN", "before_relaxation": {"source": "a calculated one from the Open Quantum Materials Database", "space_group": "P-6m2", "cell": {"a": 4.273, "c": 8.306}, "sites": [["La", "2g", 0, 0, 0.2431], ["Pd", "1c", "1/3", "2/3", 0], ["Pd", "1f", "2/3", "1/3", 0.5], ["Si", "1d", "1/3", "2/3", 0.5], ["P", "1e", "2/3", "1/3", 0]]}}, "notes_on_the_results": {"notes": ["Through its 3 P, La shares a face with 1 La, edges with 3 Pd, and corners with 12 La (La–P–La 84 to 135°) and 3 Pd. Through its 3 P, Pd1 shares edges with 6 La, and corners with 6 La and 6 Pd (Pd–P–Pd 120°). That count leaves out Si.", "The formation energy is relative to double hcp La, fcc Pd (ferromagnetic in r²SCAN, unlike the real metal; the moments lower that metal by about 10 meV per Pd atom), diamond Si and black P (measured enthalpies usually start from red P or else from white P, which lies higher).", "No lower state came from starting with parallel spins."]}, "run_times": {"relaxation_and_ground_state": ["The learned potential PET-MAD, first guess at the structure, which DFT may not use (6 atoms): 12 s on 4 vCPUs (Intel Xeon).", "r²SCAN single point, 5 runs (6 atoms): from 7 s (320 k-points, light settings) to 15 s (864 k-points) on 4 vCPUs (AMD EPYC), summing to 54 s.", "r²SCAN relaxation (6 atoms, 405 k-points, 5 steps): 17 s on 4 vCPUs (AMD EPYC).", "r²SCAN single point with band energies (6 atoms, 405 k-points, bands at 158 k-points): 17 s on 4 vCPUs (AMD EPYC).", "Together these used 6.7 vCPU-minutes."]}}